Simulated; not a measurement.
{"formula": "PdPtAgSb", "space_group": "F-43m", "property": "band gap", "method": {"name": "HSE06, without phonons or spin–orbit coupling, but for the values that name the coupling", "program": "dft", "known_error": "In our tests HSE06 closed several narrow gaps, of up to 0.3 eV, and an optical one of 0.75 eV. A zero can also be false where the real crystal has a lower symmetry."}, "structure": {"cell": {"a": 6.511}, "sites": [["Pd", "4a", 0, 0, 0], ["Pt", "4b", 0.5, 0.5, 0.5], ["Ag", "4c", 0.25, 0.25, 0.25], ["Sb", "4d", 0.75, 0.75, 0.75]], "relaxed_in": "r²SCAN", "starting_structure": "a calculated one from the Alexandria database"}, "values": {"band_gap_eV": 0.0, "band_gap_with_spin_orbit_eV": 0.0}, "ground_state": {"method": "r²SCAN", "program": "dft", "energy_above_hull_meV_per_atom": 93, "band_gap_eV": 0.0, "band_gap_with_spin_orbit_eV": 0.0, "magnetic_order": "none"}, "notes_on_the_results": {"notes": ["When HSE06 is made self-consistent with spin–orbit coupling, there is still no gap."]}, "run_times": {"this_property": ["HSE06 single point with band energies (4 atoms, 6×6×6 k-mesh, bands at 4 k-points): 13 s on 16 vCPUs (AMD EPYC).", "r²SCAN+SOC single point with band energies (4 atoms, 7×7×7 k-mesh, with a search for the band edges over many further k-points): 11 s on 4 vCPUs (AMD EPYC).", "HSE06+SOC single point with band energies (4 atoms, 6×6×6 k-mesh, bands at 1 k-point): 67 s on 16 vCPUs (AMD EPYC).", "Together these used 22 vCPU-minutes."]}}